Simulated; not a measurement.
{"formula": "Ag3OF", "space_group": "C2/m", "property": "relaxed structure and formation energy", "method": {"name": "r²SCAN", "program": "dft", "known_error": "On oxides and halides in our tests, it missed measured formation enthalpies by 0.07 eV per atom and volumes by 1% on average. Its competing phases and elements may have used any of our builds. Put on one zero, their energies agreed within 0.13 meV per atom in nine of ten, but about one magnetic run in fifty ended in another state."}, "notes": ["A learned potential took the relaxation's first steps, and DFT finished it. No distortion of lower symmetry was looked for, except any that an order of spins or orbitals brings, so the crystal may be unstable against one.", "The hull is built from a list of measured and predicted phases of these elements, in the same method. Most of those were relaxed by a learned potential and then loosely by DFT, which in a few left the potential's cell as it was.", "In our tests the cohesive energies of 22 transition metals missed by 0.4 eV per atom on average, and a compound carries its elements' errors in proportion.", "A label such as Ag1 counts that element's sites, in the structure's order.", "The formation energy is relative to fcc Ag, O₂ molecules and F₂ molecules.", "Our list of phases has no other structure of this formula, so none was compared.", "r²SCAN puts Cu's and Ag's filled d levels too high, so such a compound's gap is typically 0.8 to 1.5 eV too narrow, and can close."], "caution": "Some of these results are doubtful; see the notes after them.", "values": {"formation_energy_eV_per_atom": -0.508, "energy_above_hull_meV_per_atom": 62, "cohesive_energy_eV_per_atom": 2.97, "band_gap_eV": 0.0, "states_at_fermi_level_per_eV_per_atom": 0.07, "unenhanced_sommerfeld_coefficient_mJ_per_K2_per_mol_of_atoms": 0.16, "density_g_per_cm3": 8.0, "volume_Å3_per_atom": 14.89, "magnetic_order": "none", "dimensions_of_bonding": 3, "is_polar": false, "nearest_neighbours_Å": {"Ag–O": 2.17, "Ag–F": 2.28}, "neighbours": {"Ag1": "2 O at 2.24 Å (166° apart), 1 F at 2.47 Å and 6 Ag (3 at 2.94, 1 at 3.04 and 2 at 3.11 Å)", "Ag2": "2 O at 2.18 and 2.46 Å, 1 F at 2.28 Å and 5 Ag (2 at 2.83 and 3 at 2.94 Å)", "Ag3": "2 O at 2.17 and 2.72 Å, 3 F (1 at 2.30 and 2 at 2.52 Å) and 5 Ag (2 at 2.83, 1 at 3.02 and 2 at 3.11 Å)", "O": "6 Ag at 2.17 to 2.72 Å", "F": "5 Ag at 2.28 to 2.52 Å"}, "lowest_mixture_of_other_formulas": [{"formula": "Ag2F", "space_group": "P-3m1", "share_of_atoms": 0.6, "formation_energy_eV_per_atom": -0.847, "structure_is_from": "the Materials Project"}, {"formula": "AgO", "space_group": "P2_1/c", "share_of_atoms": 0.4, "formation_energy_eV_per_atom": -0.156, "structure_is_from": "the Materials Project"}], "energy_above_that_mixture_meV_per_atom": 62}, "structure": {"cell": {"a": 11.05, "b": 4.446, "c": 6.892, "beta": 118.45}, "sites": [["Ag", "4i", 0.0616, 0, 0.3443], ["Ag", "4i", 0.3257, 0, 0.3391], ["Ag", "4i", 0.3448, 0, 0.872], ["O", "4i", 0.4624, 0, 0.6941], ["F", "4i", 0.1736, 0, 0.9711]], "relaxed_in": "r²SCAN", "before_relaxation": {"source": "a calculated one from the Alexandria database", "space_group": "C2/m", "cell": {"a": 11.135, "b": 4.572, "c": 7.001, "beta": 118.13}, "sites": [["Ag", "4i", 0.0595, 0, 0.3438], ["Ag", "4i", 0.3271, 0, 0.346], ["Ag", "4i", 0.3397, 0, 0.8652], ["O", "4i", 0.4628, 0, 0.6979], ["F", "4i", 0.1746, 0, 0.9783]]}}, "notes_on_the_results": {"notes": ["The states at the Fermi level are averaged over about 0.1 eV. Its bands overlap so little that this average may be what gives it most of them, so they and the Sommerfeld coefficient are only rough.", "Through their 2 O and 1 F, Ag1 and Ag2 each share edges with 2 Ag, and corners with 10 Ag (Ag–O/F–Ag 72 to 174°). Through its 2 O and 3 F, Ag3 shares edges with 6 Ag, and corners with 10 Ag (Ag–F/O–Ag 72 to 174°).", "No lower state came from starting with parallel spins.", "It has no gap, as the valence and conduction bands overlap, by at least 0.13 eV."]}, "run_times": {"relaxation_and_ground_state": ["The learned potential PET-MAD, first guess at the structure, which DFT may not use (10 atoms): 15 s on 4 vCPUs (Intel Xeon).", "r²SCAN single point, 2 runs (10 atoms): 9 s (200 k-points, light settings) and 10 s (60 k-points, spin-polarised) on 4 vCPUs (AMD EPYC).", "r²SCAN single point, 3 runs (10 atoms): from 8 s (200 k-points, spin-polarised, light settings) to 9 s (672 k-points) on 16 vCPUs (AMD EPYC), summing to 25 s.", "r²SCAN relaxation (10 atoms, 288 k-points, 9 steps): 18 s on 16 vCPUs (AMD EPYC).", "r²SCAN single point with band energies, 3 runs (10 atoms, 300 k-points): from 16 s to 19 s (both of those: bands at 723 k-points) on 16 vCPUs (AMD EPYC), summing to 54 s.", "r²SCAN single point with band energies (10 atoms, 300 k-points, bands at 36 k-points): 12 s on 4 vCPUs (AMD EPYC).", "Together these used 29 vCPU-minutes."]}}